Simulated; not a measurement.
{"formula": "Sn2Te3", "space_group": "Pnma", "property": "band gap", "method": {"name": "HSE06, without phonons or spin–orbit coupling, but for the values that name the coupling", "program": "dft", "known_error": "In our tests on 27 semiconductors to which it gave under 1 eV, HSE06 missed the measured gap by 0.2 eV on average."}, "notes": ["HSE06's band edges were sought on its k-mesh, at points where the ground state's bands lie at or near their edges, and where its own levels pointed to a narrower gap. So a place that symmetry doesn't fix is usually taken from those bands, and is only rough.", "The change that spin–orbit coupling makes to the gap is from HSE06 made self-consistent with it.", "In our tests on 16 gaps under 4 eV, HSE06 with the coupling was 0.2 eV narrower than measured on average, and it can be 1 eV narrower in an ionic crystal.", "Coordinates of k are in the reciprocal axes of the conventional cell."], "caution": "The crystal's structure or ground state is in some doubt; see the notes after the results.", "values": {"band_gap_eV": 0.44, "gap_type": "indirect", "valence_top_at": "near k = (0.26, 0, 0.48)", "conduction_bottom_at": "zone-boundary point k = (0.5, 0, 0)", "least_direct_gap_eV": 0.57, "least_direct_gap_at": "near k = (0.09, 0, 0.44)", "band_gap_with_spin_orbit_eV": 0.38, "least_direct_gap_with_spin_orbit_eV": 0.56}, "structure": {"cell": {"a": 17.689, "b": 8.195, "c": 4.666}, "sites": [["Sn", "8d", 0.1102, 0.0194, 0.2353], ["Te", "4c", 0.0393, 0.25, 0.8097], ["Te", "4c", 0.2296, 0.25, 1.0042], ["Te", "4c", 0.3697, 0.25, 0.297]], "relaxed_in": "r²SCAN+rVV10", "starting_structure": "a calculated one from the Open Quantum Materials Database"}, "ground_state": {"method": "r²SCAN+rVV10", "program": "dft", "energy_above_hull_meV_per_atom": 103, "band_gap_eV": 0.24, "band_gap_with_spin_orbit_eV": 0.23, "magnetic_order": "none"}, "notes_on_the_results": {"notes": ["The coupling changes the ground state's gap by at most a third, and on average narrows its direct gaps by under a third of the least one, so the bands are taken not to be inverted by it.", "The remaining notes are on the crystal's structure and ground state.", "Another structure of this formula, one from Alexandria in space group R-3m, lies 102 meV per atom below the crystal.", "The ground state's band edges weren't searched for again with spin–orbit coupling, so its gap with that may be too wide."]}, "run_times": {"this_property": ["HSE06 single point with band energies, 8 runs (20 atoms): from 26 s (20 k-points, bands at 7 k-points) to 72 s (18 k-points, bands at 7 k-points) on 32 vCPUs, summing to 6.8 min.", "HSE06 single point with band energies, 4 runs (20 atoms, 6 k-points): from 27 s (bands at 7 k-points) to 1.8 min (bands at 14 k-points) on 16 vCPUs, summing to 4.0 min.", "HSE06+SOC single point with band energies, 3 runs (20 atoms, 18 k-points): from 7.4 min (bands at 3 k-points) to 36 min (bands at 14 k-points) on 32 vCPUs (Intel Xeon), summing to 60 min.", "Together these used 37 vCPU-hours."]}}